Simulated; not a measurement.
{"formula": "HfTa2Fe3", "space_group": "P4/mmm", "property": "relaxed structure and formation energy", "method": {"name": "r²SCAN", "program": "our DFT code", "known_error": "On magnetic metals in our tests, it missed measured formation enthalpies by 0.08 eV per atom and volumes by 2% on average. Its competing phases and elements may have used any of our builds. Put on one zero, their energies agreed within 0.13 meV per atom in nine of ten, but about one magnetic run in fifty ended in another state."}, "notes": ["A learned potential took the relaxation's first steps, and DFT finished it. No distortion of lower symmetry was looked for, except any that an order of spins or orbitals brings, so the crystal may be unstable against one.", "The values with spin–orbit coupling rest on a further run, with no atom moved and the spins started along c. All the others leave it out. In our tests on six compounds, our DFT code and VASP differed by 0.01 eV per atom on average in the coupling's effect on the formation energy.", "The hull is built from a list of measured and predicted phases of these elements, in the same method. Most of those were relaxed by a learned potential and then loosely by DFT, which in a few left the potential's cell as it was.", "In our tests the cohesive energies of 22 transition metals missed by 0.4 eV per atom on average, and a compound carries its elements' errors in proportion.", "The states at the Fermi level are averaged over about 0.1 eV.", "A label such as Fe1 counts that element's sites, in the structure's order.", "The formation energy is relative to hcp Hf, bcc Ta and ferromagnetic bcc Fe.", "Our list of phases has no other structure of this formula, so none was compared.", "r²SCAN puts the magnetic metals Cr, Fe and Co too low in energy beside many of their compounds, so one that has been made can seem unstable, most of all where that element is among its competing phases. In our tests, the formation energies of CoSb, Co₂P, Zr₂Co, HfCo₂, FeGe, FeSi and Cr₃Si lay about 0.1 to 0.2 eV per atom above measured ones, but those of Pt's alloys with Cr or Fe (CrPt₃, FePt, FePt₃ and Fe₃Pt) lay about as far below.", "r²SCAN can give a metal moments that are too large, or that the real one lacks, and can choose the wrong order."], "caution": "Some of these results are doubtful; see the notes after them.", "structure": {"cell": {"a": 3.079, "c": 9.362}, "sites": [["Hf", "1a", 0, 0, 0], ["Ta", "2g", 0, 0, 0.3365], ["Fe", "1d", 0.5, 0.5, 0.5], ["Fe", "2h", 0.5, 0.5, 0.1852]], "relaxed_in": "r²SCAN", "before_relaxation": {"source": "a calculated one from the Alexandria database", "space_group": "P4/mmm", "cell": {"a": 3.08, "c": 9.32}, "sites": [["Hf", "1a", 0, 0, 0], ["Ta", "2g", 0, 0, 0.3353], ["Fe", "1d", 0.5, 0.5, 0.5], ["Fe", "2h", 0.5, 0.5, 0.1776]]}}, "values": {"formation_energy_eV_per_atom": -0.076, "energy_above_hull_meV_per_atom": 85, "cohesive_energy_eV_per_atom": 6.12, "band_gap_eV": 0.0, "states_at_fermi_level_per_eV_per_atom": 0.56, "unenhanced_sommerfeld_coefficient_mJ_per_K2_per_mol_of_atoms": 1.31, "density_g_per_cm3": 13.24, "volume_Å3_per_atom": 14.79, "magnetic_order": "ferrimagnetic", "kind_of_order_is_decided_in_this_method": false, "net_moment_μB_per_formula_unit": 1.22, "formation_energy_with_spin_orbit_eV_per_atom": -0.089, "band_gap_with_spin_orbit_eV": 0.0, "states_at_fermi_level_with_spin_orbit_per_eV_per_atom": 0.56, "dimensions_of_bonding": 3, "is_polar": false, "nearest_neighbours_Å": {"Ta–Fe": 2.6, "Hf–Fe": 2.78}, "neighbours": {"Hf": "8 Fe at 2.78 Å, 4 Hf at 3.08 Å and 2 Ta at 3.15 Å", "Ta": "8 Fe (4 at 2.60 and 4 at 2.66 Å), 5 Ta (1 at 3.06 and 4 at 3.08 Å) and 1 Hf at 3.15 Å", "Fe1": "8 Ta at 2.66 Å and 6 Fe (2 at 2.95 and 4 at 3.08 Å)", "Fe2": "4 Ta at 2.60 Å, 4 Hf at 2.78 Å and 5 Fe (1 at 2.95 and 4 at 3.08 Å)"}, "lowest_mixture_of_other_formulas": [{"formula": "HfFe2", "space_group": "Fd-3m", "share_of_atoms": 0.5, "formation_energy_eV_per_atom": -0.256, "structure_is_from": "the Materials Project"}, {"formula": "Ta7Fe6", "space_group": "R-3m", "share_of_atoms": 0.361, "formation_energy_eV_per_atom": -0.089, "structure_is_from": "the Materials Project"}, {"formula": "Ta", "space_group": "P-42_1m", "share_of_atoms": 0.139, "formation_energy_eV_per_atom": -0.01, "lies_below_the_elements_reference": true, "structure_is_from": "the Materials Project"}], "energy_above_that_mixture_meV_per_atom": 85}, "notes_on_the_results": {"notes": ["The magnetic order is undecided, since the lowest states are too close to rank with confidence."]}, "run_times": {"relaxation_and_ground_state": ["The learned potential PET-OMat, first guess at the structure, which DFT may not use (6 atoms): 9 s on 4 vCPUs (AMD EPYC).", "Our DFT code, r²SCAN single point, 5 runs (6 atoms, spin-polarised): from 18 s (128 k-points) to 36 s (486 k-points, light settings) on 4 vCPUs (AMD EPYC), summing to 2.4 min.", "Our DFT code, r²SCAN relaxation, 9 runs (spin-polarised): from 11 s (6 atoms, 432 k-points, 5 steps) to 48 s (12 atoms, 512 k-points, 4 steps) on 16 vCPUs (AMD EPYC), summing to 3.3 min.", "Our DFT code, r²SCAN single point, 23 runs: from 8 s (6 atoms, 486 k-points, light settings) to 50 s (12 atoms, 294 k-points, spin-polarised, light settings) on 4 vCPUs (AMD EPYC), summing to 8.6 min.", "Our DFT code, r²SCAN single point, 7 runs (spin-polarised): from 10 s (12 atoms, 300 k-points, light settings) to 40 s (24 atoms, 192 k-points, light settings) on 16 vCPUs (AMD EPYC), summing to 2.5 min.", "Our DFT code, r²SCAN single point with band energies (6 atoms, 1,024 k-points, bands at 234 k-points, spin-polarised): 18 s on 16 vCPUs (AMD EPYC).", "Our DFT code, r²SCAN single point with density of states (6 atoms, 200 k-points, 1,600-point k-mesh for the density of states, spin-polarised): 24 s on 4 vCPUs (AMD EPYC).", "Our DFT code, r²SCAN+SOC single point with density of states (6 atoms, 200 k-points, 1,600-point k-mesh for the density of states): 25 s on 16 vCPUs (AMD EPYC).", "Together these used 2.5 vCPU-hours."]}}